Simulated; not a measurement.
{"film": "amorphous In–Ga–Zn oxide (In:Ga:Zn = 2:1:2)", "defect": "two H in an oxygen vacancy", "method": "Plane-wave PAW DFT in VASP 6.6.1, with the potentials In_d, Ga_d_GW, Zn, O and H, at 450 eV, in a periodic amorphous cell of about 72 metal atoms, made self-consistent at the one k-point (¼, ¼, ¼). Each run begins with a rough one in PBEsol, which in a charged cell gives a BRMIX warning, as it starts from neutral atoms. Every run is a single point at a structure that r²SCAN relaxed in our DFT code, in a cell that a learned potential had quenched. A defect's structure is a minimum from a search about one site. It needn't be the lowest there, nor its charge the stable one. The cell has one defect for about 100 O, and a uniform background cancels any charge. Its O are matched to the perfect film's by the least movement, which also names any vacant site, and a distance from the defect is from the nearest of that site and its H. r²SCAN and LAK are meta-GGAs, and HSE06 is a screened hybrid. A shift is a core electron's binding energy, as XPS sees it, less its element's mean in the perfect cell. An initial-state shift has no hole, and is that of the depth of r²SCAN's 1s level, for the metals too. A shift with the hole comes from the cost in total energy of taking an electron from one atom's O 1s, In 3d, Ga 2p or Zn 2p shell and out of the cell, while the valence electrons relax, without spin, and the atoms and the other core electrons are held. That cost less the 1s level's depth is set against its mean over eight O, or two atoms of that metal, drawn at random from the perfect cell, and the difference is added to the initial-state shift. A defect's cell is aligned with the perfect one on the levels of the half of the atoms that lie furthest from the defect. The atoms described are any hydroxyl's O, the nearest metal to any H on metal and, where electrons are trapped, the nearby metal or pair of metals whose spheres gain most s electrons in r²SCAN. Beside an H, those must also match the metals that hold the electrons in our DFT code. If that leaves no O or no metal, the most changed one is added, which is that within 4 Å whose 1s level the defect moves most, up or down. In, Ga and Zn count as bonded to O within 2.65, 2.35 and 2.5 Å, and to H within 2.45, 2.2 and 2.25, and H to O within 1.3.", "film's_making": "The film is modelled by 7 cubic, periodic and stoichiometric cells of 161 atoms, with no surface and no hydrogen of their own. A learned potential cooled each from a melt, at 10 K/ps from 1,900 to 700 K, at no pressure. 1 more of this film's cells was dropped for beginning to crystallise. r²SCAN relaxed the cells to zero pressure, though a cube keeps a shear stress of about 1 GPa, and aged them: it put a vacancy (neutral, and +2) or a proton at each O, or a hydride beside each metal atom, relaxed, undid that and relaxed again, and kept any form that was over 0.04 eV lower with no O–O or metal–metal bond. A wider search can still find lower ones. A sputtered or ALD film isn't made so, and its structure may differ.", "known_errors": "An initial-state shift can have the wrong sign beside a defect: in our first 450 or so defects, r²SCAN's hole added 0.4 to 1.0 eV at a hydroxyl, and took 0.3 to 1.0 eV from a metal with trapped electrons, 0.2 ± 0.1 from a hydride's metal and 0.1 ± 0.2 from an O beside a vacancy. Beside a charged defect that was alone, with no free carriers, the shifts would be roughly 0.2 eV higher for each positive charge and lower for each negative one, which can be 100% of them, and that isn't added. The few drawn atoms leave the zero of the shifts with a hole unsure by about 0.04 eV, or 8% of a shift of 0.5 eV. In five defects' cells, a cutoff of 600 eV or four k-points moved r²SCAN's shifts by at most 0.01 eV, or 2% of their mean size. Between gases, such shifts were within about 5% of those of PySCF with all electrons, though each metal had only two or three gases. No larger cell was tried, and no second code has repeated a film.", "lab_check": "Against hydroxyls' measured O 1s shifts in eight crystalline hydroxides and oxyhydroxides, r²SCAN's were 14% (0.16 eV) off on average, mostly too small, which passes our bar of 25%. LAK's and HSE06's were 12% off. In amorphous InGaZnO₄, ZnGa₂O₄ and ZnAl₂O₄, seven separations of O 1s from a metal's line, less the same in that metal's own oxide, were 92% (0.23 eV) off in r²SCAN, which misses that bar, though the sources themselves scatter by 0.1 to 0.3 eV. The shifts of metal–metal bonds in GaSe and InSe had the right sign and were 33% too small, but are too few for a test. No shift at a vacancy or a hydride was checked.", "series": "XPS shifts: pairs of H in oxygen vacancies in amorphous In–Ga–Zn oxide (In:Ga:Zn = 2:1:2)", "cell": {"name": "cell 1, site 81", "atoms_with_no_defect": "In28 Ga14 Zn28 O91", "side_Å": 12.74, "film's_density_g/cm³": 6.03}, "charge": "0", "hydrogen_is": "two H on metals", "metals_about_the_vacant_site_in_the_perfect_film": "InGaZn2", "atoms_within_4_Å_of_the_defect_or_described_below,_by_their_numbers_in_this_cell,_xyz_in_Å": "the vacant site: -0.24 -0.13 0.45; H 160: 0.00 0.00 0.00; H 161: -1.20 -2.28 0.69; Zn 48: 0.47 1.43 -0.61; Zn 69: 0.31 -1.39 -0.96; In 22: -2.63 -3.19 0.33; O 152: 1.00 -2.87 0.04; Ga 28: -2.55 0.04 1.27; O 87: -1.42 -0.34 2.73; O 111: -3.66 -1.49 1.45; O 125: 2.18 -0.91 1.60; In 15: 0.69 -0.67 3.05; O 103: 1.18 1.38 2.37; O 148: -2.85 0.44 -0.47; O 96: -1.26 -1.56 -2.05; O 138: -1.34 -5.02 0.00; Zn 67: -1.89 0.27 -2.16; O 107: 2.40 1.64 -0.26; O 113: -0.76 1.89 -2.19; O 147: 1.63 -0.88 -2.38; Zn 60: -1.89 -2.00 3.63; O 126: 0.01 -2.59 3.63; O 88: -0.22 3.20 0.00; Ga 33: 2.77 0.87 1.42; O 156: -2.43 1.87 1.84; In 3: 0.85 -4.91 -0.30; O 130: -4.10 -2.75 -1.21; In 1: -0.59 2.98 2.04; O 94: -4.06 -4.45 1.21; Ga 35: 2.66 -2.47 0.65; Zn 52: -4.96 -1.25 -0.02", "about_this_form": ["The film doesn't go back once this defect is undone, so its changes include a lasting rearrangement."], "atoms": [{"line": "O 1s of atom 113", "is": "the most changed O within 4 Å", "neighbours_(and_how_many_O_each_metal_has)": "Ga at 1.84 Å (4 O), Zn at 1.98 Å (4 O), Zn at 2.05 Å (3 O), Zn at 2.08 Å (4 O)", "from_the_defect_Å": 2.99, "in_the_perfect_film": "Ga at 1.81 Å (4 O), Zn at 2.00 Å (4 O), Zn at 2.04 Å (4 O), Zn at 2.07 Å (4 O)", "moved_from_there_Å": 0.28, "initial-state_shift_in_r²SCAN_eV": 0.7, "of_which_the_change_from_the_perfect_film_eV": 0.47, "shift_with_the_hole_eV": {"r²SCAN": 0.74, "LAK": 0.74, "HSE06": 0.75}}, {"line": "Zn 2p of atom 48", "is": "the nearest metal to an H on metal", "neighbours": "O at 1.97, 1.99 and 2.05 Å; H at 1.63 Å; nearest metal Zn at 2.85 Å", "from_the_defect_Å": 1.63, "in_the_perfect_film": "O at 1.92, 1.98, 2.04 and 2.05 Å; nearest metal Zn at 2.88 Å", "moved_from_there_Å": 0.22, "initial-state_shift_in_r²SCAN_eV": 0.98, "of_which_the_change_from_the_perfect_film_eV": 0.79, "shift_with_the_hole_eV": {"r²SCAN": 0.67, "LAK": 0.65, "HSE06": 0.67}}, {"line": "In 3d of atom 22", "is": "the nearest metal to an H on metal", "neighbours": "O at 2.10, 2.18, 2.26 and 2.28 Å; H at 1.73 Å; nearest metal Zn at 3.05 Å", "from_the_defect_Å": 1.73, "in_the_perfect_film": "O at 2.09, 2.14, 2.14, 2.18 and 2.22 Å; nearest metal Zn at 2.86 Å", "moved_from_there_Å": 0.36, "initial-state_shift_in_r²SCAN_eV": 0.16, "of_which_the_change_from_the_perfect_film_eV": -0.04, "shift_with_the_hole_eV": {"r²SCAN": -0.06, "LAK": -0.06, "HSE06": -0.06}}], "other_atoms_within_4_Å": {"columns": "the atom (and its neighbours), its distance from the defect in Å, its initial-state shift in r²SCAN, and the change in that from the perfect film, in eV", "rows": ["Zn 69 (3 O and 1 H, was 4 O) 1.72 0.38 0.34", "O 152 (InGaZn) 2.37 0.09 -0.32", "Ga 28 (4 O, was 5 O) 2.46 0.15 0.41", "O 87 (In2GaZn) 2.58 0.18 0.22", "O 111 (In2GaZn, was InGaZn) 2.69 -0.32 -0.23", "O 125 (InGa2, was In2Ga2) 2.79 -0.02 0.07", "In 15 (5 O) 2.81 0.27 0.06", "O 103 (In2Ga2) 2.83 0.29 0.20", "O 148 (GaZn2, was GaZn3) 2.83 -0.67 -0.23", "O 96 (InZn2, was In2Zn) 2.83 -0.09 -0.09", "O 138 (In2Zn2) 2.83 0.33 -0.26", "Zn 67 (4 O) 2.88 -0.24 -0.18", "O 107 (Ga2Zn) 2.92 0.61 0.37", "O 147 (Ga2Zn) 3.02 0.16 -0.25", "Zn 60 (4 O) 3.03 -0.26 -0.12", "O 126 (In3Zn) 3.19 -0.37 -0.22", "O 88 (InZn3) 3.21 0.50 0.33", "Ga 33 (4 O, was 5 O) 3.23 0.42 0.17", "O 156 (In3Ga) 3.28 0.01 0.16", "In 3 (5 O) 3.48 -0.10 -0.07", "O 130 (InZn3) 3.50 0.38 0.23", "In 1 (6 O) 3.51 0.29 0.32", "O 94 (In3) 3.63 -0.32 0.07", "Ga 35 (4 O) 3.69 0.00 -0.12", "Zn 52 (4 O) 3.96 -0.19 0.05"]}, "initial-state_shifts_in_r²SCAN_of_the_cell's_90_O": {"mean_change_from_the_perfect_film_of_the_16_within_4_Å_eV": 0.03, "greatest_eV": {"here": 1.15, "at_the_same_sites_in_the_perfect_film": 1.14}, "number_over_+0.8_eV": {"here": 1, "at_the_same_sites_in_the_perfect_film": 1}}, "mean_seconds_for_one_hole_on_16_vCPUs,_with_the_last_two_starting_from_r²SCAN's_orbitals": {"the start in PBEsol": 225, "r²SCAN": 346, "LAK": 438, "HSE06": 2348}, "run_times": ["r²SCAN ground state, with core levels and field gradients, in VASP, 2 runs (161 to 162 atoms): 555 to 644 s each on 16 vCPUs (AMD EPYC, Intel Xeon).", "single points with a core hole in r²SCAN, then LAK, then HSE06, in VASP, 3 runs (162 atoms): 2,951 to 4,030 s each on 16 vCPUs (AMD EPYC, Intel Xeon).", "LAK ground state, with core levels and field gradients, in VASP (162 atoms): 656 s on 16 vCPUs (Intel Xeon).", "HSE06 ground state, with core levels and field gradients, in VASP (162 atoms): 4,183 s on 16 vCPUs (AMD EPYC)."]}